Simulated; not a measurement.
{"formula": "RuGa3", "space_group": "P4_2/mnm", "property": "pair of antisites", "of": {"defect": "Ga and Ru on each other's sites", "charge": 0}, "method": {"name": "r²SCAN supercell, relaxed in a fixed cell", "program": "dft", "known_error": "It wasn't checked against measurement; in our tests larger cells changed it by up to 0.52 eV, and may change it by more where the two atoms aren't neighbours or leave their sites."}, "notes": ["Two nearby atoms of unlike elements, from among Ga and Ru, were exchanged in a supercell of 64 atoms that repeats every 11.3 Å, and all atoms were relaxed in the fixed cell.", "Only the neutral defect was calculated, though in a crystal with a gap a charged one may cost less.", "An element's sites are numbered in the order in which the structure lists them.", "The remaining notes are on the crystal's structure and ground state.", "In an intermetallic compound, boride, carbide or silicide of a transition metal, the gap in r²SCAN can be too wide as well as too narrow."], "values": {"energy_to_exchange_two_nearby_atoms_eV": 3.95}, "structure": {"cell": {"a": 6.461, "c": 6.727}, "sites": [["Ru", "4f", 0.1598, 0.1598, 0], ["Ga", "4c", 0, 0.5, 0], ["Ga", "8j", 0.3455, 0.3455, 0.2655]], "relaxed_in": "r²SCAN", "starting_structure": "a measured one from the Crystallography Open Database"}, "ground_state": {"method": "r²SCAN", "program": "dft", "energy_above_hull_meV_per_atom": 0, "magnetic_order": "none"}, "notes_on_the_results": {"notes": ["The cheapest pair is Ga2–Ru (2.46 Å), whose exchange takes 3.95 eV.", "The mean distance to the atoms that were nearest to each site goes from 2.54 to 2.78 Å with Ru on Ga2's site (1 Ga and 2 Ru, which end at 2.53 to 2.91 Å) and from 2.51 to 2.60 Å with Ga on Ru's site (7 Ga and 1 Ru, which end at 2.41 to 2.83 Å). The distances that shorten by 0.4 Å or more, to under 3.6 Å, are 2 Ga–Ru from 3.03 to 2.55 Å, 2 Ga–Ru from 3.46 to 2.81 Å and 2 Ga–Ga from 3.36 to 2.86 Å.", "The crystal's gap in r²SCAN is 0.58 eV, and the swap leaves 2.0 empty states in it, about 0.4 eV above the valence band. Its filled levels lie up to about 0.1 eV above the valence band.", "A learned potential (PET-OMat) gave DFT its first guesses, and found no other low minimum by pushing the atoms around this pair, leaving aside any in which it goes back. Also relaxed: Ga1–Ru (2.43 Å), 0.23 eV higher; Ga2–Ru (2.57 Å), 0.44 eV higher."]}, "run_times": {"this_property": ["The learned potential PET-OMat, relaxations of a supercell with an antisite pair (64 atoms, 3 defect positions): 44 s on 16 vCPUs (Intel Xeon).", "r²SCAN relaxation in a fixed cell, 4 runs (64 atoms, 2×2×2 k-mesh): from 28 s (4 steps) to 52 s (7 steps) on 16 vCPUs (AMD EPYC), summing to 2.5 min.", "r²SCAN single point, 6 runs (64 atoms): from 50 s to 69 s (both of those: 2×2×2 k-mesh, spin-polarised) on 16 vCPUs (AMD EPYC), summing to 5.7 min.", "r²SCAN single point (16 atoms, 32 k-points): 7 s on 4 vCPUs (AMD EPYC).", "Together these used 2.4 vCPU-hours.", "Its runs, timed or not, include those on the perfect crystal."]}}